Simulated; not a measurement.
{"material": "R-3m MoB₂(10-11) on P4/nmm ZrSiSe(001)", "family": "joints between two conductors", "design": {"substrate": "ZrSiSe", "film": "MoB2", "fit": 1}, "method": "One abrupt interface between two stoichiometric slabs in vacuum, at 0 K, with the film strained to the substrate. Indices are on the axes of each space group's standard setting. Each crystal was relaxed beforehand in r²SCAN+rVV10 in VASP. The learned potential PET-MAD ranked its faces and endings, and with D3 chose the arrangement, and but for magnetic metals and some other magnets set the film's thinning and inner displacements and each slab's far face, which DFT holds as they are. r²SCAN+rVV10 in our DFT code (PAW, 480 eV, dipole correction) relaxed up to 6 Å on each side of the interface, and the same atoms of each slab alone, for up to three pairs of endings. The values are those of the pair with the highest work of separation less the cost of its two cuts, which is the potential's less what the bare slabs gain in DFT.", "check_against_measurements": {"summary": "The works were compared with published values for 30 pairs. The 6 pairs of solid elements, whose values rest on estimated surface energies, were 0.27 J/m² off (root mean square), but the 24 of a metal on a carbide, nitride or boride, mostly measured as liquid drops and then raised by 28% (the median by which the solid metals' calculated surface energies exceed their liquids' measured surface tensions), were 1.3 J/m² too high on average, and their differences hardly beat predicting none (1.15 against 1.26 J/m²). The work functions of 41 faces, nearly all of elements, were 0.31 eV off, and 0.11 eV too low on average. Works between other compounds, and the distance, are unchecked. About a fifth of the library was added after this comparison: most of its magnets, ordered alloys and semimetals, every crystal of over 24 atoms, and those with Pr, Nd or a noble gas.", "properties": {"work of separation": {"bar": "missed, with an error in a change of 1.18 J/m², against a bar of 0.45 and 1.44 for predicting no change", "least_change_taken_as_resolved": "1.45 J/m²"}, "contact potential": {"bar": "missed, with an error in a change of 0.41 eV, against a bar of 0.30 and 0.82 for predicting no change", "least_change_taken_as_resolved": "0.45 eV"}}}, "warnings": ["Nothing tests how far the two crystals would react in time, or whether this interface could be grown. Other faces, endings or oxygen contents can give very different values."], "caution": "Some of these results are doubtful; see the notes after them.", "substrate": {"formula": "ZrSiSe", "space_group": "P4/nmm", "lattice_lengths_A": [3.61, 3.61, 8.538], "face": "(001)", "cells_in_the_ending": 1, "outer_planes_before_relaxing": "Se, Zr at 1.0 Å", "on_the_relaxed_bare_face": "each element's outermost atom lies at a depth of 0.0 Å for Se, 1.1 Å for Zr and 3.3 Å for Si", "bare_work_function_eV": 4.91}, "film": {"formula": "MoB2", "space_group": "R-3m", "lattice_lengths_A": [3.009, 3.009, 20.905], "face": "(10-11)", "cells_in_the_ending": 1, "outer_planes_before_relaxing": "MoB, MoB at 0.8 Å, B at 1.3 Å, B at 2.2 Å", "on_the_relaxed_bare_face": "each element's outermost atom lies at a depth of 0.0 Å for B and 0.2 Å for Mo", "note": "The lattice lengths are the unstrained crystal's, and the bare levels the strained film's.", "bare_work_function_eV": 4.42}, "fit": "5 cells of MoB₂(10-11) on 8 of ZrSiSe(001), with [1-10-1] along [100], in 104.2 Å² and 246 atoms; the film is strained by +1.2% and −2.6% in the plane and +0.4% along its normal", "values": {"work_of_separation_J_per_m2": 1.71, "shortest_distance_across_A": 2.09, "contact_potential_eV": -0.49}, "standard_errors": {}, "definitions": {"work_of_separation_J_per_m2": "The energy to part the interface into two relaxed slabs, with the film still strained.", "shortest_distance_across_A": "The shortest distance between an atom of the substrate and one of the film.", "contact_potential_eV": "The film's work function less the substrate's, on the bare faces that join."}, "search": ["the learned potential PET-MAD, with D3's dispersion, relaxed 30 placings of 3 pairs of endings, and has a work of separation of 1.88 J/m² for this one", "ZrSiSe ends, before relaxing and in one cell of its face, in Se, Zr at 1.0 Å", "MoB₂ ends, before relaxing and in one cell of its face, in MoB, MoB at 0.8 Å, B at 1.3 Å, B at 2.2 Å"], "other_endings": ["in the same DFT with MoB₂ ending in B, MoB at 0.5 Å, MoB at 1.2 Å, B at 1.7 Å, which ranks 0.52 J/m² behind: contact potential +0.25 eV and work of separation 1.04 J/m², with a bare work function of 5.16 eV for MoB₂ and B–Se nearest across (its joined cell's furthest atom, of B, moved 0.35 Å)", "in the same DFT with MoB₂ ending in B, B at 0.9 Å, MoB at 1.4 Å, MoB at 2.1 Å, which ranks 0.83 J/m² behind: contact potential +0.27 eV and work of separation 0.92 J/m², with a bare work function of 5.18 eV for MoB₂ and B–Se nearest across (its joined cell's furthest atom, of B, moved 0.32 Å)"], "bonding": "shortest distance across 2.09 Å (B–Se, the film's atom first); contacts within 1.17 times their covalent radii and 0.7 Å of both atoms' shortest: B–Se 1.9 per nm² at 2.09–2.15 Å, Mo–Se 10.6 per nm² at 2.53–3.18 Å, Mo–Zr 1.0 per nm² at 3.65 Å", "structure": {"cell_A": [[-7.219, 0.0, 0.0], [-3.61, -14.438, 0.0], [0.0, 0.0, 43.2]], "symbols": "Se Zr Si Si Zr Se Se Zr Si Si Zr Se Se Zr Si Si Zr Se Se Zr Si Si Zr Se Se Zr Si Si Zr Se Se Zr Si Si Zr Se Se Zr Si Si Zr Se Se Zr Si Si Zr Se Se Zr Si Si Zr Se Se Zr Si Si Zr Se Se Zr Si Si Zr Se Se Zr Si Si Zr Se Se Zr Si Si Zr Se Se Zr Si Si Zr Se Se Zr Si Si Zr Se Se Zr Si Si Zr Se B B B Mo Mo B B B B Mo Mo B B B B Mo Mo B B B B Mo Mo B B B B Mo Mo B B B B Mo Mo B B B B Mo Mo B B B B Mo Mo B B B B Mo Mo B B B B Mo Mo B B B B Mo Mo B B B B Mo Mo B B B B Mo Mo B B B B Mo Mo B B B B Mo Mo B B B B Mo Mo B B B B Mo Mo B B B B Mo Mo B B B B Mo Mo B B B B Mo Mo B B B B Mo Mo B B B B Mo Mo B B B B Mo Mo B B B B Mo Mo B B B B Mo Mo B", "substrate_atoms": 96, "positions_from_the_learned_potential_A": [[-5.42, -10.83, 7.05], [-7.22, -9.02, 8.18], [-7.22, -10.83, 10.32], [-5.42, -9.02, 10.32], [-5.41, -10.83, 12.47], [-7.22, -9.02, 13.51], [-5.41, -10.83, 15.67], [-7.22, -9.02, 16.71], [-7.22, -10.83, 18.86], [-5.42, -9.02, 18.86], [-5.38, -10.84, 20.97], [-7.29, -9.04, 21.93], [-5.42, -7.22, 7.05], [-7.22, -5.41, 8.18], [-7.22, -7.22, 10.32], [-5.42, -5.42, 10.32], [-5.41, -7.22, 12.47], [-7.22, -5.41, 13.51], [-5.41, -7.22, 15.67], [-7.22, -5.41, 16.71], [-7.23, -7.22, 18.84], [-5.42, -5.41, 18.84], [-5.41, -7.19, 20.97], [-7.24, -5.46, 21.88], [-5.42, -3.61, 7.05], [-7.22, -1.8, 8.18], [-7.22, -3.61, 10.32], [-5.42, -1.81, 10.32], [-5.41, -3.61, 12.47], [-7.22, -1.8, 13.51], [-5.41, -3.61, 15.67], [-7.22, -1.8, 16.71], [-7.22, -3.61, 18.85], [-5.41, -1.81, 18.84], [-5.42, -3.61, 21.02], [-7.25, -1.75, 21.94], [-9.03, -10.83, 7.05], [-3.61, -9.02, 8.18], [-3.61, -10.83, 10.32], [-9.03, -9.02, 10.32], [-9.02, -10.83, 12.47], [-3.61, -9.02, 13.51], [-9.02, -10.83, 15.67], [-3.61, -9.02, 16.71], [-3.6, -10.83, 18.86], [-9.04, -9.03, 18.85], [-9.06, -10.85, 21.0], [-3.71, -8.91, 22.14], [-1.81, -7.22, 7.05], [-3.61, -5.41, 8.18], [-3.61, -7.22, 10.32], [-1.81, -5.42, 10.32], [-1.8, -7.22, 12.47], [-3.61, -5.41, 13.51], [-1.8, -7.22, 15.67], [-3.61, -5.41, 16.71], [-3.62, -7.22, 18.83], [-1.81, -5.41, 18.83], [-1.84, -7.21, 20.96], [-3.58, -5.41, 22.02], [-1.81, -3.61, 7.05], [-3.61, -1.8, 8.18], [-3.61, -3.61, 10.32], [-1.81, -1.81, 10.32], [-1.8, -3.61, 12.47], [-3.61, -1.8, 13.51], [-1.8, -3.61, 15.67], [-3.61, -1.8, 16.71], [-3.62, -3.61, 18.84], [-1.81, -1.8, 18.84], [-1.8, -3.61, 20.96], [-3.59, -1.83, 21.98], [-5.42, -14.44, 7.05], [-7.22, -12.63, 8.18], [-7.22, -14.44, 10.32], [-5.42, -12.63, 10.32], [-1.8, 0.0, 12.47], [-7.22, -12.63, 13.51], [-1.8, 0.0, 15.67], [-7.22, -12.63, 16.71], [-7.21, -14.44, 18.84], [-5.41, -12.63, 18.85], [-5.4, -14.43, 20.96], [-7.13, -12.66, 22.04], [-9.03, -14.44, 7.05], [-3.61, -12.63, 8.18], [-3.61, -14.44, 10.32], [-9.03, -12.63, 10.32], [-5.41, 0.0, 12.47], [-3.61, -12.63, 13.51], [-5.41, 0.0, 15.67], [-3.61, -12.63, 16.71], [-10.82, -14.44, 18.84], [-9.01, -12.64, 18.85], [-5.39, -0.03, 20.95], [-3.53, -12.66, 22.04], [-7.13, -0.06, 36.15], [-10.42, -13.05, 35.6], [-7.35, -13.68, 34.71], [-5.11, -14.15, 34.66], [-5.72, -0.36, 34.38], [-3.51, -0.81, 34.19], [-3.37, -13.0, 33.73], [-3.79, -14.43, 32.85], [-4.34, -0.64, 32.45], [-2.19, -1.09, 32.16], [-9.24, -13.29, 31.81], [-7.08, -13.74, 31.52], [-4.04, -14.38, 31.12], [-3.74, -12.92, 30.26], [-7.92, -13.57, 29.87], [-5.76, -14.0, 29.59], [-6.31, -0.23, 29.2], [-4.16, -0.66, 28.92], [-4.01, -12.87, 28.53], [-4.43, -14.29, 27.64], [-5.0, -0.49, 27.29], [-2.83, -0.95, 26.98], [-9.89, -13.14, 26.62], [-7.73, -13.59, 26.36], [-4.67, -14.24, 25.87], [-4.42, -12.77, 25.0], [-8.61, -13.37, 24.72], [-6.44, -13.82, 24.51], [-6.93, -0.06, 23.98], [-4.8, -0.5, 24.01], [-7.85, -2.95, 36.15], [-7.53, -1.5, 35.6], [-4.47, -2.13, 34.71], [-2.23, -2.6, 34.66], [-6.45, -3.24, 34.38], [-4.23, -3.7, 34.19], [-0.48, -1.45, 33.73], [-0.9, -2.88, 32.85], [-5.06, -3.53, 32.45], [-2.91, -3.97, 32.16], [-6.35, -1.74, 31.81], [-4.2, -2.19, 31.52], [-1.16, -2.83, 31.12], [-0.85, -1.37, 30.26], [-5.03, -2.02, 29.87], [-2.88, -2.45, 29.59], [-7.04, -3.12, 29.2], [-4.88, -3.55, 28.92], [-1.12, -1.31, 28.53], [-1.54, -2.74, 27.65], [-5.72, -3.38, 27.29], [-3.56, -3.83, 26.99], [-7.01, -1.59, 26.6], [-4.84, -2.03, 26.35], [-1.78, -2.68, 25.89], [-1.51, -1.21, 24.95], [-5.69, -1.84, 24.69], [-3.53, -2.29, 24.5], [-7.6, -2.98, 24.12], [-5.47, -3.43, 24.01], [-8.57, -5.84, 36.15], [-8.25, -4.39, 35.6], [-5.19, -5.01, 34.71], [-2.95, -5.48, 34.66], [-7.17, -6.13, 34.38], [-4.95, -6.59, 34.19], [-1.2, -4.34, 33.73], [-1.62, -5.77, 32.85], [-5.78, -6.42, 32.45], [-3.64, -6.86, 32.16], [-7.08, -4.63, 31.81], [-4.92, -5.07, 31.52], [-1.88, -5.71, 31.12], [-1.58, -4.26, 30.26], [-5.75, -4.91, 29.87], [-3.6, -5.34, 29.59], [-7.76, -6.01, 29.2], [-5.6, -6.44, 28.92], [-1.85, -4.2, 28.53], [-2.26, -5.63, 27.65], [-6.43, -6.27, 27.29], [-4.27, -6.72, 26.98], [-7.73, -4.49, 26.63], [-5.57, -4.93, 26.37], [-2.51, -5.56, 25.9], [-2.22, -4.09, 24.98], [-6.4, -4.75, 24.75], [-4.24, -5.19, 24.51], [-8.35, -5.82, 24.08], [-6.17, -6.34, 24.04], [-9.3, -8.73, 36.15], [-8.98, -7.27, 35.6], [-5.91, -7.9, 34.71], [-3.67, -8.37, 34.66], [-7.89, -9.02, 34.38], [-5.68, -9.48, 34.19], [-1.92, -7.23, 33.73], [-2.34, -8.66, 32.85], [-6.51, -9.3, 32.45], [-4.36, -9.75, 32.16], [-7.8, -7.51, 31.81], [-5.64, -7.96, 31.52], [-2.6, -8.6, 31.12], [-2.3, -7.14, 30.26], [-6.47, -7.79, 29.87], [-4.32, -8.23, 29.59], [-8.48, -8.89, 29.2], [-6.32, -9.33, 28.92], [-2.57, -7.08, 28.53], [-2.98, -8.51, 27.65], [-7.15, -9.15, 27.29], [-4.99, -9.6, 26.99], [-8.45, -7.37, 26.61], [-6.28, -7.81, 26.34], [-3.2, -8.45, 25.89], [-2.92, -6.99, 24.97], [-7.13, -7.64, 24.69], [-4.94, -8.09, 24.5], [-9.1, -8.76, 24.01], [-6.87, -9.22, 23.95], [-10.02, -11.61, 36.15], [-9.7, -10.16, 35.6], [-6.63, -10.79, 34.71], [-4.39, -11.26, 34.66], [-8.61, -11.91, 34.38], [-6.4, -12.36, 34.19], [-2.65, -10.12, 33.73], [-3.07, -11.55, 32.85], [-7.23, -12.19, 32.45], [-5.08, -12.64, 32.16], [-8.52, -10.4, 31.81], [-6.36, -10.85, 31.52], [-3.32, -11.49, 31.12], [-3.02, -10.03, 30.26], [-7.2, -10.68, 29.87], [-5.04, -11.12, 29.59], [-9.2, -11.78, 29.2], [-7.05, -12.22, 28.92], [-3.29, -9.97, 28.53], [-3.7, -11.4, 27.66], [-7.88, -12.04, 27.3], [-5.73, -12.5, 26.99], [-9.16, -10.25, 26.63], [-7.0, -10.7, 26.36], [-3.95, -11.35, 25.93], [-3.67, -9.88, 25.03], [-7.85, -10.5, 24.69], [-5.7, -10.99, 24.57], [-9.85, -11.61, 24.17], [-7.68, -12.07, 23.99]], "relaxed_positions_A": [[-5.42, -10.83, 7.05], [-7.22, -9.02, 8.18], [-7.22, -10.83, 10.32], [-5.42, -9.02, 10.32], [-5.41, -10.83, 12.47], [-7.22, -9.02, 13.51], [-5.41, -10.83, 15.67], [-7.22, -9.02, 16.71], [-7.21, -10.83, 18.88], [-5.41, -9.03, 18.88], [-5.37, -10.84, 21.01], [-7.27, -9.04, 21.99], [-5.42, -7.22, 7.05], [-7.22, -5.41, 8.18], [-7.22, -7.22, 10.32], [-5.42, -5.42, 10.32], [-5.41, -7.22, 12.47], [-7.22, -5.41, 13.51], [-5.41, -7.22, 15.67], [-7.22, -5.41, 16.71], [-7.22, -7.23, 18.86], [-5.41, -5.41, 18.87], [-5.4, -7.2, 21.01], [-7.24, -5.45, 21.92], [-5.42, -3.61, 7.05], [-7.22, -1.8, 8.18], [-7.22, -3.61, 10.32], [-5.42, -1.81, 10.32], [-5.41, -3.61, 12.47], [-7.22, -1.8, 13.51], [-5.41, -3.61, 15.67], [-7.22, -1.8, 16.71], [-7.21, -3.61, 18.86], [-5.41, -1.81, 18.86], [-5.4, -3.6, 21.03], [-7.25, -1.75, 21.99], [-9.03, -10.83, 7.05], [-3.61, -9.02, 8.18], [-3.61, -10.83, 10.32], [-9.03, -9.02, 10.32], [-9.02, -10.83, 12.47], [-3.61, -9.02, 13.51], [-9.02, -10.83, 15.67], [-3.61, -9.02, 16.71], [-3.59, -10.83, 18.88], [-9.03, -9.04, 18.86], [-9.04, -10.85, 21.01], [-3.65, -8.92, 22.15], [-1.81, -7.22, 7.05], [-3.61, -5.41, 8.18], [-3.61, -7.22, 10.32], [-1.81, -5.42, 10.32], [-1.8, -7.22, 12.47], [-3.61, -5.41, 13.51], [-1.8, -7.22, 15.67], [-3.61, -5.41, 16.71], [-3.61, -7.21, 18.86], [-1.81, -5.41, 18.84], [-1.81, -7.21, 20.98], [-3.55, -5.41, 22.07], [-1.81, -3.61, 7.05], [-3.61, -1.8, 8.18], [-3.61, -3.61, 10.32], [-1.81, -1.81, 10.32], [-1.8, -3.61, 12.47], [-3.61, -1.8, 13.51], [-1.8, -3.61, 15.67], [-3.61, -1.8, 16.71], [-3.61, -3.61, 18.86], [-1.8, -1.79, 18.85], [-1.79, -3.6, 20.96], [-3.57, -1.83, 22.01], [-5.42, -14.44, 7.05], [-7.22, -12.63, 8.18], [-7.22, -14.44, 10.32], [-5.42, -12.63, 10.32], [-1.8, 0.0, 12.47], [-7.22, -12.63, 13.51], [-1.8, 0.0, 15.67], [-7.22, -12.63, 16.71], [-7.2, -14.44, 18.85], [-5.4, -12.63, 18.86], [-5.38, -14.42, 20.98], [-7.13, -12.68, 22.09], [-9.03, -14.44, 7.05], [-3.61, -12.63, 8.18], [-3.61, -14.44, 10.32], [-9.03, -12.63, 10.32], [-5.41, 0.0, 12.47], [-3.61, -12.63, 13.51], [-5.41, 0.0, 15.67], [-3.61, -12.63, 16.71], [-10.81, -14.44, 18.86], [-9.01, -12.64, 18.86], [-5.38, -0.03, 20.97], [-3.53, -12.66, 22.06], [-7.15, -0.07, 36.23], [-10.44, -13.05, 35.68], [-7.37, -13.68, 34.79], [-5.13, -14.15, 34.74], [-5.74, -0.36, 34.46], [-3.53, -0.82, 34.27], [-3.39, -13.01, 33.81], [-3.81, -14.44, 32.94], [-4.36, -0.64, 32.53], [-2.21, -1.09, 32.24], [-9.26, -13.29, 31.89], [-7.1, -13.74, 31.6], [-4.06, -14.38, 31.2], [-3.76, -12.92, 30.34], [-7.94, -13.57, 29.95], [-5.78, -14.01, 29.67], [-6.33, -0.23, 29.28], [-4.18, -0.67, 29.0], [-4.02, -12.87, 28.6], [-4.45, -14.29, 27.71], [-5.0, -0.49, 27.37], [-2.85, -0.94, 27.04], [-9.91, -13.13, 26.68], [-7.75, -13.59, 26.42], [-4.7, -14.24, 25.94], [-4.46, -12.77, 25.04], [-8.63, -13.37, 24.78], [-6.46, -13.83, 24.58], [-6.97, -0.06, 24.07], [-4.83, -0.5, 24.07], [-7.87, -2.95, 36.23], [-7.55, -1.5, 35.68], [-4.49, -2.13, 34.79], [-2.25, -2.6, 34.74], [-6.47, -3.25, 34.46], [-4.25, -3.71, 34.27], [-0.5, -1.46, 33.81], [-0.92, -2.89, 32.94], [-5.08, -3.53, 32.53], [-2.93, -3.98, 32.24], [-6.37, -1.74, 31.89], [-4.22, -2.19, 31.6], [-1.18, -2.83, 31.2], [-0.87, -1.37, 30.34], [-5.05, -2.02, 29.95], [-2.9, -2.46, 29.67], [-7.06, -3.12, 29.28], [-4.9, -3.56, 29.0], [-1.13, -1.31, 28.6], [-1.56, -2.74, 27.72], [-5.72, -3.37, 27.37], [-3.57, -3.84, 27.05], [-7.03, -1.58, 26.66], [-4.86, -2.03, 26.41], [-1.8, -2.67, 25.95], [-1.56, -1.21, 25.0], [-5.72, -1.84, 24.78], [-3.56, -2.28, 24.58], [-7.63, -2.99, 24.19], [-5.51, -3.43, 24.07], [-8.59, -5.84, 36.23], [-8.27, -4.39, 35.68], [-5.21, -5.02, 34.79], [-2.97, -5.49, 34.74], [-7.19, -6.14, 34.46], [-4.97, -6.59, 34.27], [-1.22, -4.34, 33.81], [-1.64, -5.78, 32.94], [-5.8, -6.42, 32.53], [-3.66, -6.86, 32.24], [-7.1, -4.63, 31.89], [-4.94, -5.08, 31.6], [-1.9, -5.72, 31.2], [-1.6, -4.26, 30.34], [-5.77, -4.91, 29.95], [-3.62, -5.34, 29.67], [-7.78, -6.01, 29.28], [-5.62, -6.44, 29.0], [-1.86, -4.2, 28.6], [-2.29, -5.63, 27.72], [-6.44, -6.27, 27.37], [-4.29, -6.73, 27.03], [-7.75, -4.48, 26.7], [-5.59, -4.92, 26.45], [-2.53, -5.56, 25.96], [-2.25, -4.09, 25.03], [-6.42, -4.74, 24.82], [-4.27, -5.2, 24.58], [-8.39, -5.82, 24.14], [-6.2, -6.33, 24.12], [-9.32, -8.73, 36.23], [-9.0, -7.28, 35.68], [-5.93, -7.9, 34.79], [-3.69, -8.38, 34.74], [-7.91, -9.02, 34.46], [-5.7, -9.48, 34.27], [-1.94, -7.23, 33.81], [-2.36, -8.66, 32.94], [-6.53, -9.31, 32.53], [-4.38, -9.75, 32.24], [-7.82, -7.52, 31.89], [-5.66, -7.96, 31.6], [-2.62, -8.6, 31.2], [-2.32, -7.15, 30.34], [-6.49, -7.8, 29.95], [-4.34, -8.23, 29.67], [-8.5, -8.9, 29.28], [-6.34, -9.33, 29.0], [-2.58, -7.09, 28.6], [-3.01, -8.51, 27.72], [-7.17, -9.15, 27.37], [-5.02, -9.61, 27.06], [-8.47, -7.35, 26.65], [-6.3, -7.81, 26.41], [-3.24, -8.45, 25.96], [-2.96, -7.0, 25.01], [-7.16, -7.63, 24.77], [-4.98, -8.09, 24.56], [-9.13, -8.76, 24.1], [-6.92, -9.2, 24.04], [-10.04, -11.62, 36.23], [-9.72, -10.16, 35.68], [-6.65, -10.79, 34.79], [-4.41, -11.26, 34.74], [-8.63, -11.91, 34.46], [-6.42, -12.37, 34.27], [-2.67, -10.12, 33.81], [-3.09, -11.55, 32.94], [-7.25, -12.2, 32.53], [-5.1, -12.64, 32.24], [-8.54, -10.41, 31.89], [-6.38, -10.85, 31.6], [-3.34, -11.49, 31.2], [-3.04, -10.03, 30.34], [-7.22, -10.68, 29.95], [-5.06, -11.12, 29.67], [-9.22, -11.78, 29.28], [-7.07, -12.22, 29.0], [-3.3, -9.97, 28.6], [-3.73, -11.41, 27.73], [-7.89, -12.04, 27.37], [-5.74, -12.51, 27.06], [-9.18, -10.24, 26.69], [-7.02, -10.69, 26.43], [-3.97, -11.35, 25.99], [-3.71, -9.88, 25.08], [-7.88, -10.5, 24.77], [-5.71, -10.97, 24.65], [-9.88, -11.61, 24.24], [-7.71, -12.06, 24.07]], "largest_force_eV_per_A": 0.03}, "notes_on_the_results": {"warnings": ["ZrSiSe has few states at its Fermi level, which its faces, strain or doping can therefore move, and it's calculated without spin–orbit coupling."]}, "run_times": ["structure search with the learned potential PET-MAD and D3 (246 atoms): 385 s on 16 vCPUs (AMD EPYC).", "r²SCAN+rVV10 relaxation of a slab in our DFT code, 7 runs (96 to 246 atoms): 112 to 1,489 s each on 16 vCPUs (Intel Xeon).", "r²SCAN+rVV10 single point of a slab in our DFT code, 3 runs (246 atoms): 393 to 700 s each on 60 vCPUs (AMD EPYC, Intel Xeon).", "r²SCAN+rVV10 single point of a slab in our DFT code, 4 runs (96 to 150 atoms): 240 to 352 s each on 16 vCPUs (AMD EPYC, Intel Xeon)."]}